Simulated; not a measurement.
{"fragment": "SiCl2N(CH3)2", "formula": "SiC2H6NCl2", "face": "Ti₅Si₃(0001)", "about": "Part of a network of reactions for the thermal atomic layer deposition of Ti5Si3 on itself. The slab was cut from the crystal at rev-vdW-DF2's lattice (a = 7.444, c = 5.105 Å), and is 7.7 Å thick, with its lowest 53% of atoms held and Si and Ti outermost. In rev-vdW-DF2 it had the lowest surface energy of 13 endings of 3 low-index faces that aren't polar, each in its smallest cell, at chemical potentials midway between those of the film's equilibria with its two neighbouring solids. It's a magnet in rev-vdW-DF2, with up to 0.3 μB on an atom, and the learned potentials that proposed its structures take no spin. In rev-vdW-DF2's tests of this slab with Cl, CO and an adatom, a finer k-mesh than the energies' moved an energy of adsorption by up to 0.005 eV (0.2%), and more held layers by 0.08 eV (3.8%), where the percentages are of those energies' mean size. The moments lie in the slab's held underside, and the calculated crystal has none. They vary by a few μB a cell with the method and the k-mesh, at little cost in energy. r²SCAN+rVV10 would make the clean slab a stronger magnet, and 10 meV an atom lower than without spin, but that state isn't used.", "method": "Plane-wave PAW DFT. rev-vdW-DF2 made the structures and vibrations, from starts that learned potentials proposed, and r²SCAN+rVV10, optB88-vdW and RPBE are single points on those structures. optB88-vdW is close kin to rev-vdW-DF2, so their agreement shows little, and RPBE has no dispersion, so it binds large fragments too weakly. A star marks what is adsorbed. Each fragment is alone in its cell on a clean face, where a film that grows is crowded and rough. Energies are electronic, with no zero-point energy unless they say so. The slab is Ti54Si36, with its lowest 48 atoms held, in a cell of 1.44 nm² by 25 Å, with a dipole correction. Its k-mesh is 2×2 shifted for structures and 3×3 shifted for energies, which are extrapolated from a Gaussian smearing of 0.2 eV. Each energy had a search for lower electronic states. rev-vdW-DF2's also tested for a magnet, and the other methods have spin only where it found one. Free molecules and solids were relaxed in rev-vdW-DF2 too, in cells and meshes of their own, and each method has one cutoff for them and the slab. Atoms count as bonded within 1.22 times the sum of their covalent radii plus 0.1 Å, and hollows of different stacking aren't told apart. Wavenumbers are with the slab held still, so by the reduced mass the stretch of a bond to one of its atoms is too low, by up to about half where that atom is much the lighter.", "search": "The learned potential PET-MAD relaxed 112 starts, which were made by docking it at random sites. It then tried 96 changes to the lowest. Another learned potential relaxed 144 more starts. DFT relaxed 3 of the proposed structures.", "known_errors": ["Against 9 binding energies of H, O and small molecules on Ru, Rh and Ir, derived from measurements, the mean absolute error was 0.33 eV (29% of the mean size) in rev-vdW-DF2, 0.49 (43%) in r²SCAN+rVV10, 0.33 (29%) in optB88-vdW and 0.29 (25%) in RPBE. In rev-vdW-DF2, all of them were too strong. RPBE's error is mostly that of NH₃ and two alkanes, which it binds too weakly or not at all. In rev-vdW-DF2, 7 differences between them of over 0.2 eV (0.61 on average) were 25% off, and 100% had the right sign. So rev-vdW-DF2 missed our pass mark (0.2 eV and 25%, with differences under 50% off and 85% right in sign). Trends between faces are barely tested. No measured case had a halogen, a precursor or a large ligand, or was on Mo or a compound.", "A random 75 early fragments were searched again, about three times as hard and from another seed. In rev-vdW-DF2 that found a state over 0.1 eV lower (3% of a mean formation energy) in 6 of them, by at most 0.8 eV. The larger ones among them had had about 50 to 65 starts on PET-MAD, where later ones have 112."], "first_starts_that_became_something_else_on_PET-MAD": {"SiClN(CH3)2* + Cl*": 22, "SiN(CH3)2* + 2 Cl*": 13}, "formation_energy_eV": {"reaction": "2 CH4(g) + NH3(g) + SiH4(g) + 2 HCl(g) → SiCl2N(CH3)2* + 5.5 H2(g)", "rev-vdW-DF2": -3.37, "r²SCAN+rVV10": -3.32, "optB88-vdW": -3.42, "RPBE": -1.06, "range": "2.36 eV, 85% of their mean size (0.10 eV without RPBE)", "signs": "agree"}, "in_rev-vdW-DF2": {"bonded": "N to 1 Ti; Si to 3 Ti; Cl to 1 Ti (×2)", "bonds_to_the_slab_Å": {"N5–Ti(s)": [2.35], "Si10–Ti(s)": [2.54, 2.6, 2.6], "Cl11–Ti(s)": [2.66], "Cl12–Ti(s)": [2.66]}, "own_bonds_Å": {"C1–N5": 1.48, "N5–C6": 1.48, "N5–Si10": 1.79, "Si10–Cl11": 2.17, "Si10–Cl12": 2.17}, "bader_charge_e": -0.84, "bader_charges_e": {"C1": 0.3, "N5": -1.43, "C6": 0.3, "Si10": 1.33, "Cl11": -0.72, "Cl12": -0.72}, "work_function_eV": {"clean": 4.54, "with_it": 4.19}, "d_band_centre_of_the_bonded_atoms_when_clean_eV": 0.95, "moment_of_the_cell_μB": {"clean": 2.07, "with_it": 0.31}, "largest_move_of_a_slab_atom_Å": 0.14, "wavenumbers_cm-1": "83 85 88 139 145 150 160 182 183 207 243 275 301 384 399 432 435 605 916 1014 1079 1100 1129 1218 1389 1416 1417 1432 1433 1450 2910 2914 2977 2979 3029 3031", "poses_and_their_eV_above_it_on_the_structures_mesh": [["N to 1 Ti; Si to 3 Ti; Cl to 1 Ti (×2)", 0.0], ["Si to 3 Ti; Cl to 1 Ti (×2)", 0.75], ["N to 1 Ti; Si to 2 Si and 4 Ti; Cl to 1 Ti (×2)", 0.84]], "structure_Å": "C1 0.00 0.00 2.96; H2 -0.23 -0.09 4.04; H3 0.09 -1.00 2.53; H4 0.97 0.51 2.84; N5 -1.05 0.78 2.27; C6 -1.20 2.08 2.96; H7 -0.27 2.66 2.84; H8 -1.39 1.92 4.04; H9 -2.02 2.66 2.53; Si10 -2.51 -0.05 1.66; Cl11 -2.57 -2.03 2.56; Cl12 -4.25 0.89 2.56; Ti(s) -0.91 0.87 -0.07; Ti(s) -2.58 -1.96 -0.09; Ti(s) -4.20 0.84 -0.09"}, "doubts": ["Some of these results are doubtful; see the notes after them."], "notes_on_the_results": {"doubts": ["It has no spin in r²SCAN+rVV10, which would make the slab a stronger magnet. Its energy includes rev-vdW-DF2's change with spin less the clean slab's, of -0.01 eV.", "It had the program's warning on its electronic state: unconfirmed state."]}, "run_times": ["a search for a fragment's poses with the learned potential PET-MAD (102 atoms): 732 s on 16 vCPUs (AMD EPYC).", "relaxations with a learned potential, and not DFT (102 atoms): 18 s on one shared H100.", "rev-vdW-DF2 relaxation of a slab, 4 runs (90 to 102 atoms): 360 to 731 s each on 16 vCPUs (AMD EPYC).", "rev-vdW-DF2 single point on a slab, with a search for lower electronic states, 4 runs (90 to 102 atoms): 38 to 9,352 s each on 16 vCPUs (AMD EPYC, Intel Xeon).", "r²SCAN+rVV10 single point on a slab, with a search for lower electronic states, 2 runs (90 to 102 atoms): 286 to 334 s each on 16 vCPUs (Intel Xeon).", "optB88-vdW single point on a slab, with a search for lower electronic states (90 atoms): 889 s on 16 vCPUs (AMD EPYC).", "RPBE single point on a slab, with a search for lower electronic states (90 atoms): 1,175 s on 16 vCPUs (AMD EPYC).", "rev-vdW-DF2 single point on a slab, with a search for lower electronic states (102 atoms): 1,264 s on 32 vCPUs (Intel Xeon).", "rev-vdW-DF2 force constants of an adsorbate by finite differences in the DFT code, 2 runs (102 atoms): 1,338 to 1,409 s each on 16 vCPUs (AMD EPYC).", "optB88-vdW single point on a slab, with a search for lower electronic states (102 atoms): 1,392 s on 32 vCPUs (AMD EPYC).", "RPBE single point on a slab, with a search for lower electronic states (102 atoms): 917 s on 32 vCPUs (Intel Xeon)."]}